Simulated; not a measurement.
{"formula": "BaMg5Sb4", "space_group": "P-3m1", "property": "band gap under pressure", "method": {"name": "r²SCAN+rVV10, from cells of slightly less and more volume with the shape and atoms relaxed, at 0 K", "program": "dft", "known_error": "In our tests of r²SCAN on nine mostly stiff crystals without moments, the gap's dE/d ln V was on average 1.0 eV from the measured one and its dE/dP 7 meV per GPa, though a soft crystal's error per GPa can be many times that."}, "notes": ["The slopes leave out spin–orbit coupling, which can change them.", "The remaining notes are on the crystal's structure and ground state.", "Without spin–orbit coupling, a narrow gap in r²SCAN+rVV10 of a compound of Sb, Te, Hg or Tl can be too wide as well as too narrow.", "With spin–orbit coupling a gap in r²SCAN+rVV10 is usually too narrow, so it needn't be nearer the real one than the gap without."], "caution": "Some of these results are doubtful; see the notes after them.", "structure": {"cell": {"a": 4.663, "c": 15.392}, "sites": [["Ba", "1a", 0, 0, 0], ["Mg", "1b", 0, 0, 0.5], ["Mg", "2d", "1/3", "2/3", 0.2043], ["Mg", "2d", "1/3", "2/3", 0.6674], ["Sb", "2d", "1/3", "2/3", 0.3939], ["Sb", "2d", "1/3", "2/3", 0.8554]], "relaxed_in": "r²SCAN+rVV10", "starting_structure": "a calculated one, made by putting other elements into a structure from the Materials Project or the Crystallography Open Database and relaxing it with the learned potential PET-OMat"}, "values": {"gap_slope_with_pressure_meV_per_GPa": -8.6, "gap_slope_with_log_volume_eV": 0.38, "least_direct_gap_slope_with_log_volume_eV": -0.58, "hydrostatic_bulk_modulus_GPa": 43.9}, "ground_state": {"method": "r²SCAN+rVV10", "program": "dft", "energy_above_hull_meV_per_atom": 12, "band_gap_eV": 0.72, "band_gap_with_spin_orbit_eV": 0.57, "magnetic_order": "none"}, "notes_on_the_results": {"notes": ["With 2% less and more volume (steps of 0.02 in ln V), and the shape and atoms relaxed, the pressure changes by +0.91 and −0.84 GPa, which is a bulk modulus of 43.9 GPa. Each 1% of volume changes a by 0.32% and c by 0.35%.", "The r²SCAN+rVV10 gap changes by −9 meV when squeezed and by +6 meV when stretched, so dE/d ln V is 0.38 eV and dE/dP is −8.6 meV per GPa.", "The least direct gap changes by +10 meV when squeezed and by −13 meV when stretched, so its dE/d ln V is −0.58 eV and its dE/dP is 13.1 meV per GPa.", "A slope of under 1 eV in the volume is within the method's error, so even its sign is unsure."]}, "run_times": {"this_property": ["r²SCAN+rVV10 relaxation in a fixed cell, 5 runs (10 atoms, 192 k-points): from 7 s (1 step) to 13 s (3 steps) on 16 vCPUs (AMD EPYC), summing to 50 s.", "r²SCAN+rVV10 single point with band energies, 3 runs (10 atoms, 98 k-points): from 11 s (bands at 15 k-points) to 13 s (bands at 27 k-points) on 4 vCPUs (AMD EPYC), summing to 37 s.", "Together these used 16 vCPU-minutes."]}}